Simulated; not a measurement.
{"formula": "Sr3Ge3Si", "space_group": "C2/m", "property": "optical response and colour of a metal", "method": {"name": "r²SCAN", "program": "dft", "known_error": "In our tests on 21 metals, its reflectance near 633 nm missed the measured one by 4 percentage points in the median, but by 19 to 28 in copper, TiN and AuAl₂, and in an earlier test by 38 in VN."}, "notes": ["The spectrum is that of independent particles, without local fields or spin–orbit coupling. The free electrons' damping isn't calculated, but taken as 0.1 eV. The transitions between bands are smeared by 0.1 eV, and their lifetimes, which would smooth peaks and dips, are left out.", "A reflectance is a flat surface's at normal incidence, and the colour is that of its mirror reflection in daylight. They and ε are means over polarisations. The film is free-standing and has that mean ε, and the sunlight is AM1.5G. The sphere is far smaller than the wavelength, and a value for a range is a mean over photon energy. The dip is the lowest clear local minimum from 390 to 750 nm, and its place is only rough.", "The lowest plasmon is taken as the first energy at which ε₁ rises through zero with an ε₂ under 2, or under 5 if that zero is sharp. The strongest peak of energy loss can lie far higher. Over 8 eV ε₁ often grazes zero, so the plasmon can be many eV wide, and another zero could have counted. Its energy hasn't been tested against measurement."], "structure": {"cell": {"a": 11.667, "b": 4.765, "c": 14.275, "beta": 110.42}, "sites": [["Sr", "4i", 0.019, 0, 0.3843], ["Sr", "4i", 0.1033, 0, 0.9213], ["Sr", "4i", 0.237, 0, 0.2323], ["Ge", "4i", 0.3141, 0, 0.459], ["Ge", "4i", 0.3979, 0, 0.9231], ["Ge", "4i", 0.4709, 0, 0.7676], ["Si", "4i", 0.2684, 0, 0.6163]], "relaxed_in": "r²SCAN", "starting_structure": "a calculated one from the Alexandria database"}, "values": {"unscreened_plasma_energy_of_free_electrons_eV": 2.35, "least_unscreened_plasma_energy_over_polarisations_eV": 1.17, "polarisation_of_plasmon_and_onset": "in the direction in which the crystal conducts best", "lowest_plasmon_eV": 12.52, "interband_onset_eV": null, "reflectance_percent": {"450 nm": 44, "550 nm": 42, "633 nm": 43, "650 nm": 43}, "permittivity_at_633_nm": {"ε1": 8.2, "ε2": 13}, "dip_in_reflectance": {"wavelength_nm": 530, "reflectance_percent": 41}, "interband_ε2": {"0.5 eV": 18, "0.75 eV": 22, "1 eV": 19, "1.25 eV": 17, "1.5 eV": 14, "2 eV": 13, "3 eV": 15, "5 eV": 6.9}, "colour_CIELAB": {"L*": 71, "a*": 2, "b*": -2, "C*": 3}, "sunlight_absorbed_by_an_opaque_piece_percent": 54, "daylight_through_a_10_nm_film_percent": 32, "width_of_hyperbolic_range_eV": 0.0, "absorption_of_a_small_sphere_in_water_um2_per_um3": {"400 to 700 nm": 13, "700 to 1350 nm": 5.4}, "mean_interband_ε2_from_800_to_2500_nm": 18}, "ground_state": {"method": "r²SCAN", "program": "dft", "energy_above_hull_meV_per_atom": 76, "magnetic_order": "none"}, "notes_on_the_results": {"notes": ["The free electrons' plasma energy is 2.35 eV (3.5 along b, 1.7 nearly perpendicular to the ab plane and 1.2 at 8° from a). The plasmon is given for light polarised in the direction in which the crystal conducts best. That polarisation's ε₁ first rises through zero at 0.97 eV, but with an ε₂ of 25 that is too damped to count as a plasmon. The lowest zero that is sharp, or has little loss, is the plasmon at 12.52 eV.", "Up to 8 eV, the mean ε₂ of the transitions between bands has a local peak of 16 at 2.9 eV. For light polarised in the direction in which the crystal conducts best, the ε₂ of the transitions between bands is already over 1 at 0.3 eV, the lowest energy that is looked at, so no onset is given. A clear window, in which it stays under 1 just above the plasmon, is looked for only where the plasmon lies under 5 eV.", "At 633 nm, depending on the polarisation, the reflectance runs from 41 to 46%, a contrast of 5 points.", "The absorption of a small sphere of it in water has no strong, clear peak between 0.5 and 5 eV, but rises to 79 μm² per μm³ by 5 eV. The sphere's plasmon needs ε₁ near −3.5 and a small ε₂.", "From 2.98 eV to 4.06 eV, ε₁ is negative for one polarisation and positive for another, and that is the widest of several such stretches. But to count as hyperbolic it has to be larger in size than ε₂ in both, and no such range is 0.05 eV wide. Within that stretch it comes nearest at 3.49 eV, where ε is −5.1 + 15i nearly perpendicular to the ab plane and 4.7 + 14i at 4° from a."]}, "run_times": {"this_property": ["r²SCAN single point with independent-particle optics (14 atoms, 180 k-points, 210 bands, k·p interpolation between the k-points): 99 s on 16 vCPUs (AMD EPYC)."]}}